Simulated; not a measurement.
{"formula": "Ba4Ga2O7", "space_group": "P2_1/c", "property": "point defect", "of": {"defect": "O vacancy", "site": ["O", "4e", 0.0064, 0.6559, 0.1816]}, "method": {"name": "HSE06 supercell at one k-point, with the atoms held where r²SCAN left them after a search in PBEsol, and corrected for its size", "program": "VASP 6.6.1, with our DFT code for the band gap and the permittivities, and pydefect 0.10.1 for the correction", "known_error": "Seven anion vacancies' levels were 0.5 eV from measured ones on average."}, "notes": ["The remaining notes are on the crystal's structure and ground state.", "The gap in r²SCAN is typically 20 to 30% too narrow, by our tests."], "caution": "Some of these results are doubtful; see the notes after them.", "structure": {"cell": {"a": 17.72, "b": 10.683, "c": 7.293, "beta": 98.77}, "sites": [["Ba", "4e", 0.0773, 0.0841, 0.6754], ["Ba", "4e", 0.0964, 0.7144, 0.5066], ["Ba", "4e", 0.2452, 0.2142, 0.9566], ["Ba", "4e", 0.2503, 0.5452, 0.7945], ["Ba", "4e", 0.4043, 0.7365, 0.5486], ["Ba", "4e", 0.4194, 0.1044, 0.6696], ["Ga", "4e", 0.0661, 0.0737, 0.2036], ["Ga", "4e", 0.2652, 0.5599, 0.299], ["Ga", "4e", 0.4106, 0.071, 0.187], ["O", "2a", 0, 0, 0], ["O", "4e", 0.0064, 0.6559, 0.1816], ["O", "4e", 0.1001, 0.5682, 0.8381], ["O", "4e", 0.1418, 0.1848, 0.1793], ["O", "4e", 0.1827, 0.5344, 0.4186], ["O", "4e", 0.2609, 0.0613, 0.6176], ["O", "4e", 0.2842, 0.7196, 0.2319], ["O", "4e", 0.3445, 0.1773, 0.2837], ["O", "4e", 0.3524, 0.0023, 0.9682], ["O", "4e", 0.4254, 0.5638, 0.8481], ["O", "4e", 0.4946, 0.1603, 0.1497]], "relaxed_in": "r²SCAN", "starting_structure": "a measured one from the Crystallography Open Database"}, "values": {"host_band_gap_eV": 5.04, "stable_charges": [2, 0], "further_charges_may_be_stable": true, "transition_levels": [{"charges": "+2/0", "above_valence_band_eV": 3.18, "below_conduction_band_eV": 1.86}]}, "ground_state": {"method": "r²SCAN", "program": "our DFT code", "energy_above_hull_meV_per_atom": 0, "magnetic_order": "none"}, "notes_on_the_results": {"notes": ["Charges from +2 to 0 were calculated, in a supercell of 156 atoms whose images lie 12.9 Å apart. There, at one mean-value k-point, away from Γ, VASP relaxed seven defect structures with PBEsol, and then, with r²SCAN, the best at each charge that the defect held. A relaxation stops, often at its first step in the second functional, once it is predicted to gain under 4 meV more in the first or 8 meV in the second, and that gain is counted. One that runs out of steps may have up to 50 meV left. The size correction (after Kumagai and Oba) uses a static permittivity taken as 22 to 23 by axis. In our DFT code's perturbation theory with r²SCAN a polar vibration is too near zero in frequency to fix the permittivity, and that vibration is taken as real and very soft. Of three sites it is on the one that is lowest at a charge of +2, by 1.04 and 1.41 eV in PBEsol. Its other charges were started only there, and on another site its levels may differ. Of the eleven sites that O has, only three were calculated.", "VASP then ran HSE06 on three of the defect's structures and on the perfect cell, with the atoms held. Those are the states that were stable in r²SCAN or might become so, and the hybrid hasn't tested any other charge. The valence-band top is the perfect cell's highest level, moved by r²SCAN's step from its k-point to the true top, and the gap of 5.0 eV is HSE06's by our DFT code.", "As the Fermi level rises through the gap, the defect's charge goes from +2 to 0. (+2/0) lies 3.18 eV above the valence-band top and 1.86 eV below the conduction-band bottom. It takes more than one electron at once (negative U), and there the charge +1 lies 0.40 eV higher. No negative state was found to be stable in the gap.", "Counting from the valence-band top, the study from r²SCAN's energies, in the same gap, has (+2/0) at 3.11 eV.", "At a charge of +2, its nearest Ga (at first 1.86 Å away) moves about 0.8 Å outwards. At a charge of 0, its nearest Ga (at first 1.86 Å away) moves about 0.4 Å inwards.", "No run was made at a negative charge, since the search stops where PBEsol shows no level of the defect's own for more electrons, so such a state isn't ruled out.", "HSE06 often makes so wide a gap too narrow, by a few tenths of an eV or, in the widest, by over 2 eV, so levels may lie further from one edge or both than is given, and one just inside the true gap may be missed."]}, "run_times": {"this_property": ["Our DFT code, r²SCAN single point (78 atoms, 12 k-points): 63 s on 4 vCPUs (Intel Xeon 6975P-C).", "Our DFT code, HSE06 single point with band energies (78 atoms, 4 k-points, bands at 1 k-point): 11 min on 32 vCPUs (AMD EPYC).", "Our DFT code, r²SCAN single point with band energies (78 atoms, 16 k-points, bands at 4 k-points): 1.9 min on 16 vCPUs (Intel Xeon).", "Our DFT code, r²SCAN DFPT Γ-point phonons, permittivity and Born charges with their ground state (78 atoms, 12 k-points, further k-points of its own for the field's response): 18 min on 16 vCPUs (AMD EPYC).", "pydefect, finite-size charge corrections, 10 runs: 2 to 3 s each on 4 vCPUs (AMD EPYC), summing to 27 s.", "Its runs, timed or not, include those on the perfect crystal, and the semilocal search for the defect's structures."]}}